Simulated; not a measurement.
{"formula": "CsSb(PO4)2", "space_group": "P-3", "property": "point defect", "of": {"defect": "Ba on Cs's site"}, "method": {"name": "r²SCAN supercell at one k-point, searched from several starting structures in PBEsol, corrected for its size, and set against HSE06's band edges", "program": "VASP 6.6.1, with our DFT code for the band edges and the permittivity, and pydefect 0.10.1 for the correction"}, "notes": ["Charges from +1 to −1 were calculated, in a supercell of 48 atoms whose images lie 9.7 Å apart. There, at one mean-value k-point, away from Γ, VASP relaxed twelve defect structures with PBEsol, and then, with r²SCAN, the best at each charge that the defect held. A relaxation stops, often at its first step in the second functional, once it is predicted to gain under 4 meV more in the first or 8 meV in the second, and that gain is counted. One that runs out of steps may have up to 50 meV left. The size correction (after Kumagai and Oba) uses a static permittivity of 6.0 to 6.7 by axis.", "This Ba has its usual valence at a charge of +1, so at −1 the last electrons may be trapped on the host's atoms beside it. Only the nearest neighbours are listed, so longer bonds may be left out.", "The remaining notes are on the crystal's structure and ground state.", "The gap in r²SCAN is typically 20 to 30% too narrow, by our tests."], "caution": "Some of these results are doubtful; see the notes after them.", "structure": {"cell": {"a": 4.851, "c": 9.269}, "sites": [["Cs", "1a", 0, 0, 0], ["Sb", "1b", 0, 0, 0.5], ["P", "2d", "1/3", "2/3", 0.3123], ["O", "2d", "1/3", "2/3", 0.1528], ["O", "6g", 0.0551, 0.3498, 0.3745]], "relaxed_in": "r²SCAN", "starting_structure": "a measured one from the Crystallography Open Database"}, "values": {"stable_charges": null, "transition_levels": null, "formation_energy_with_fermi_level_at_valence_band_top_eV": null, "formation_energy_with_fermi_level_in_mid_gap_eV": null}, "ground_state": {"method": "r²SCAN", "program": "our DFT code", "energy_above_hull_meV_per_atom": 0, "magnetic_order": "none"}, "notes_on_the_results": {"notes": ["The band edges are HSE06's, by our DFT code, 5.2 eV apart. Aligned by the mean electrostatic potential, HSE06's valence-band top lies 0.84 eV below r²SCAN's, and its conduction-band bottom 0.40 eV above r²SCAN's, whose gap is 4.00 eV with the supercell's settings. These values leave out spin–orbit coupling, which hardly changes the ground state's gap. Unless it is said below, a deep level stays put while those edges move, so its depth changes by that edge's shift.", "The defect's levels aren't settled, since at a charge of −1 the whole cell rearranged. Started from the same rearrangement, the perfect supercell gains nothing that matters in PBEsol, so the rearrangement is the defect's own, and reaches too far for this cell.", "The study goes on without counting those runs of the defect, so none of the numbers below is settled. As the Fermi level rises through the gap, the defect's charge goes from +1 to −1. (+1/−1) lies 3.56 eV above the valence-band top and 1.68 eV below the conduction-band bottom. It takes more than one electron at once (negative U), and there the charge 0 lies 0.48 eV higher. A missing state could only deepen the donor level.", "At a charge of +1, it has 10 O at 2.79 to 4.01 Å, where Cs had 12 O at 3.14 to 3.81 Å (of which 2 O are now 4.08 Å away). At a charge of −1, it has 9 O at 2.63 to 3.92 Å, where Cs had 12 O at 3.14 to 3.81 Å (of which 3 O are now 4.19 to 4.52 Å away), and lies 0.4 Å off the site, and 2 O atoms have moved 1.1 to 1.2 Å towards the defect's site.", "Formation energy, not settled: −0.16 eV with the Fermi level in mid-gap (−2.78 eV at the valence-band top and −0.90 eV at the conduction-band bottom), under the conditions of growth that favour the defect most, with chemical potentials, counted from the elements at 0 K, of −6.95 eV for Ba and −3.75 eV for Cs, in equilibrium with solid SbO(PO₄) from the Materials Project, solid Ba₂P₂O₇ from the Materials Project and solid SbPO₄ from the Materials Project. Where the energy is below zero, the defect would form until it had moved the Fermi level.", "At a charge of −1 the defect can capture a hole from the valence-band top, which frees 3.08 eV. Its luminescence isn't settled, since its levels aren't, so these numbers are only for information. The atoms then move, by 4.6 amu^½ Å in mass-weighted distance, and give 1.24 eV to phonons, so the emission peaks at 1.83 eV. Of that relaxation, 0.32 eV is the correction for the cell's size, mostly for the ions' polarisation beyond it. The motion and its forces are only those within the cell. By the forces that set off that motion, the phonons' mean energy is 62 meV, and so the Huang–Rhys factor is 20. That makes the band 0.66 eV wide at half its height in the cold, and 0.72 eV at 300 K. The two states' parabolas cross 0.67 eV up, which is the classical barrier to capture without light. Any error in HSE06's gap passes into these energies. This capture is at the level (0/−1), 3.08 eV above the valence-band top and 2.16 eV below the conduction-band bottom. That isn't among the levels above, since the state at a charge of 0 misses being stable by 0.48 eV where it comes nearest. In that state, with one unpaired electron and 50% of the atoms' spin on one Sb and one O, it has 9 O at 2.73 to 3.94 Å, where Cs had 12 O at 3.14 to 3.81 Å (of which 3 O are now 4.19 to 4.44 Å away), and lies 0.3 Å off the site, and 2 O atoms have moved 0.6 to 0.8 Å towards the defect's site.", "At a charge of −1 at least one starting structure didn't settle, or rearranged the whole cell, and is left out.", "These further numbers aren't settled. Another state at a charge of −1 isn't counted, since the whole cell rearranged. If it is counted, then by r²SCAN's own states, at +1, 0 and −1, (+1/−1) lies 2.03 eV below the conduction-band bottom."], "on_the_method": {"known_error": "Twenty donors' levels were 0.15 eV from measured ones on average, but the seven deeper than 0.1 eV were 0.4 off and the worst 1.4; formation energies were 0.5 eV off for Schottky and Frenkel pairs, nearly all in halides, and a like calculation of neutral oxygen vacancies was 0.8 eV off."}}, "run_times": {"this_property": ["Our DFT code, r²SCAN single point (12 atoms, 75 k-points): 6 s on 4 vCPUs (AMD EPYC).", "Our DFT code, HSE06 single point with band energies (12 atoms, 32 k-points, bands at 1 k-point): 22 s on 16 vCPUs (AMD EPYC).", "Our DFT code, r²SCAN single point with band energies (12 atoms, 144 k-points, bands at 4 k-points): 9 s on 4 vCPUs (AMD EPYC).", "Our DFT code, r²SCAN DFPT Γ-point phonons, permittivity and Born charges with their ground state (12 atoms, 75 k-points, further k-points of its own for the field's response): 21 s on 16 vCPUs (AMD EPYC).", "pydefect, finite-size charge corrections, 13 runs: 2 to 3 s each on 4 vCPUs (AMD EPYC), summing to 32 s.", "Its runs, timed or not, include those on the perfect crystal, and any on an element, but not those behind its hull of competing phases."]}}